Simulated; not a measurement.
{"formula": "ErHO", "space_group": "F-43m", "property": "band gap", "method": {"name": "HSE06, without phonons or spin–orbit coupling", "program": "our DFT code", "known_error": "In our tests on crystals other than halides to which it gave 4 to 6 eV, HSE06 missed 14 measured band gaps by 0.4 eV on average, nearly always too narrow, and 28 edges of absorption by as much, either way."}, "notes": ["HSE06's band edges were sought on its k-mesh, at points where the ground state's bands lie at or near their edges, and where its own levels pointed to a narrower gap. So a place that symmetry doesn't fix is usually taken from those bands, and is only rough.", "Real 4f levels can lie within the gap, and absorb light below it.", "Coordinates of k are in the reciprocal axes of the conventional cell.", "The remaining notes are on the crystal's structure and ground state.", "Er is calculated as trivalent, with its 4f electrons held in the core, so their moment and levels are left out. Its PAW file is pslibrary's, regenerated with an added f projector that was set by agreement with VASP."], "values": {"band_gap_eV": 5.04, "gap_type": "indirect", "valence_top_at": "near k = (0.37, 0.37, 0.37)", "conduction_bottom_at": "near k = (0.52, 0, 0)", "least_direct_gap_eV": 5.57, "least_direct_gap_at": "near k = (0.51, 0.01, 0.01)"}, "structure": {"cell": {"a": 5.199}, "sites": [["Er", "4a", 0, 0, 0], ["O", "4c", 0.25, 0.25, 0.25], ["H", "4d", 0.75, 0.75, 0.75]], "relaxed_in": "r²SCAN", "starting_structure": "a calculated one from the Open Quantum Materials Database"}, "ground_state": {"method": "r²SCAN", "program": "our DFT code", "energy_above_hull_meV_per_atom": 0, "band_gap_eV": 4.25, "magnetic_order_without_4f_moments": "none"}, "run_times": {"this_property": ["Our DFT code, HSE06 single point with band energies (3 atoms, 5×5×5 k-mesh, bands at 6 k-points): 12 s on 16 vCPUs (Intel Xeon)."]}}